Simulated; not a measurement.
{"formula": "Mg3BN3", "space_group": "P6_3/mmc", "property": "Seebeck coefficient against doping and temperature", "of": {"carriers": "electrons"}, "method": {"name": "Boltzmann equation at a constant relaxation time, on r²SCAN's bands with spin–orbit coupling", "program": "The DFT code and BoltzTraP2 26.3.1", "known_error": "In our only tests with gaps over 1 eV in r²SCAN, on three oxides and TiCoSb, whose gaps reach 2.2 eV, it fell short of all 14 measured coefficients, typically by a third. Our checks add no k-points between the lines that a note describes, so a value can occasionally be off by several times what they show, above all where many bands cross near an edge, as in a supercell."}, "notes": ["Each mass is that of one parabolic band with as many electrons and the same conductivity or Seebeck coefficient.", "The values without an axis are for grains of all orientations side by side.", "While one sign of carrier conducts, the coefficient depends on how the relaxation time changes with energy, and not on its length. The second set of values has scattering in proportion to the density of states, which in doped crystals missed measurements by more, nearly always falling short, and sometimes had the wrong sign.", "The highest power factor is sought among the dopings of 10¹⁷ to 10²¹ per cm³ that give the coefficient the carriers' own sign, and leave the Fermi level within 0.5 eV of the gap.", "Doping only moves the Fermi level in the static crystal's bands, which is crude at 10²¹ per cm³. Phonon drag and polarons are left out, and whether the crystal can be so doped or so heated isn't calculated.", "The remaining notes are on the crystal's structure and ground state.", "The gap in r²SCAN is typically 20 to 30% too narrow, by our tests."], "caution": "The crystal's structure or ground state is in some doubt; see the notes after the results.", "structure": {"cell": {"a": 3.535, "c": 16.005}, "sites": [["Mg", "2b", 0, 0, 0.25], ["Mg", "4f", "1/3", "2/3", 0.1227], ["B", "2a", 0, 0, 0], ["N", "2c", "1/3", "2/3", 0.25], ["N", "4e", 0, 0, 0.0837]], "relaxed_in": "r²SCAN", "starting_structure": "a measured one from the Crystallography Open Database"}, "values": {"net_doping_per_cm3": [1e+18, 1e+19, 1e+20, 1e+21], "seebeck_coefficient_microvolt_per_K": {"300 K": [-361, -175, -52, null], "600 K": [-452, -259, -97, null], "900 K": [-507, -311, -135, null]}, "seebeck_coefficient_with_scattering_by_density_of_states_microvolt_per_K": {"300 K": [-315, -135, -29, null], "600 K": [-402, -210, -58, null], "900 K": [-452, -257, -86, null]}, "seebeck_coefficient_by_axis_microvolt_per_K": {"a": {"300 K": [-361, -176, -52, null], "600 K": [-453, -260, -99, null], "900 K": [-510, -314, -140, null]}, "c": {"300 K": [-359, -174, -51, null], "600 K": [-448, -255, null, null], "900 K": [-496, -300, null, null]}}, "conductivity_over_relaxation_time_1e18_per_ohm_m_s": {"300 K": [0.079, 0.78, 7.2, null], "600 K": [0.076, 0.75, 7.0, null], "900 K": [0.072, 0.72, 6.7, null]}, "conductivity_over_relaxation_time_by_axis_1e18_per_ohm_m_s": {"a": {"300 K": [0.09, 0.89, 8.3, null], "600 K": [0.087, 0.87, 8.1, null], "900 K": [0.084, 0.83, 7.9, null]}, "c": {"300 K": [0.056, 0.55, 5.0, null], "600 K": [0.053, 0.52, 4.7, null], "900 K": [0.049, 0.48, null, null]}}, "undoped_seebeck_coefficient_microvolt_per_K": {"900 K": -796}, "undoped_seebeck_coefficient_with_scattering_by_density_of_states_microvolt_per_K": {"900 K": -994}, "undoped_seebeck_coefficient_by_axis_microvolt_per_K": {"a": {"900 K": -737}, "c": {"900 K": -1028}}, "undoped_conductivity_over_relaxation_time_1e18_per_ohm_m_s": {"900 K": 0.00014}, "undoped_conductivity_over_relaxation_time_by_axis_1e18_per_ohm_m_s": {"a": {"900 K": 0.00017}, "c": {"900 K": 8.4e-05}}, "undoped_carriers_of_each_sign_per_cm3": {"900 K": 1700000000000000.0}, "fermi_level_above_the_conduction_band_bottom_eV": {"300 K": [-0.04, 0.03, 0.2, null], "600 K": [-0.14, -0.01, 0.19, null], "900 K": [-0.26, -0.08, 0.17, null]}, "conductivity_mass_in_electron_masses": {"300 K": [0.36, 0.36, 0.39, null], "600 K": [0.37, 0.38, 0.4, null], "900 K": [0.39, 0.39, 0.42, null]}, "seebeck_mass_in_electron_masses": {"300 K": [0.36, 0.36, 0.37, null], "600 K": [0.36, 0.36, 0.37, null], "900 K": [0.37, 0.37, 0.38, null]}, "highest_power_factor_over_relaxation_time_1e10_W_per_m_K2_s": {"300 K": 2.5, "600 K": 7.0, "900 K": 12}, "doping_at_that_power_factor_per_cm3": {"300 K": 2e+19, "600 K": 5e+19, "900 K": 9e+19}, "seebeck_coefficient_at_that_power_factor_microvolt_per_K": {"300 K": -130, "600 K": -136, "900 K": -140}, "gap_of_these_bands_eV": 1.82}, "ground_state": {"method": "r²SCAN", "program": "dft", "energy_above_hull_meV_per_atom": 16, "magnetic_order": "none"}, "notes_on_the_results": {"notes": ["The bands have a gap of 1.82 eV, against a gap of 1.83 eV without spin–orbit coupling.", "The sums count the calculated bands' states within 1.2 eV of the band edges, with BoltzTraP2's limit on the Fermi function's argument (fd._FD_XMAX) set to 60. For the second set, our script finds the mean squared velocity at each energy in bins of 0.005 meV, on up to eight randomly shifted k-meshes.", "BoltzTraP2 interpolated the bands from 111 k-points that symmetry leaves distinct, and misses further points near the edges by about 1 meV. The crystal's lattice planes lie up to 16.0 Å apart, so each k-point near a band edge was put on a line of 12 across the zone, at right angles to those planes. As a check, the sums were repeated with lines of half as many, and with a Fourier series that is smoother from one line to the next, each time with other random shifts. That changes the given tables of Seebeck coefficients and conductivities by 5% or less, with a coefficient's size taken as at least 86 μV/K and at most 500. Any that it changes by over 5%, or doesn't give, is null, as is an axis's coefficient wherever its conductivity is. So is any mass or power factor that rests on one, or itself changes by over 10%, or whose best doping isn't settled.", "The undoped values hang on the gap, and the coefficient above all on the assumption that electrons and holes have the same relaxation time. At 900 K they hold only for a perfect crystal, since a real one's defects can outnumber so few carriers. At 300 and 600 K so few carriers cross the gap that they aren't given.", "A Seebeck coefficient is also null where the Fermi level would lie over 0.5 eV beyond the gap, which wasn't calculated.", "The remaining notes are on the crystal's structure and ground state.", "Only estimates put some other structures of this formula higher, so one may still be lower. They rest partly on a stored DFT result in the DFT code's r²SCAN+rVV10, shifted by a fit to the scale of the DFT code's r²SCAN, and partly on a structure that a learned potential relaxed, and DFT didn't."]}, "run_times": {"this_property": ["r²SCAN+SOC single point with band energies, 3 runs (14 atoms, 98 k-points): from 7 s (bands at 6 k-points) to 18 s (bands at 32 k-points) on 16 vCPUs (AMD EPYC), summing to 39 s.", "r²SCAN+SOC single point with band energies (14 atoms, 98 k-points, bands at 73 k-points): 2.0 min on 4 vCPUs (Intel Xeon).", "BoltzTraP2, band interpolation and Boltzmann transport, 3 runs (14 atoms, 6 bands): from 17 s (72 irreducible k-points) to 21 s (111 irreducible k-points) on 4 vCPUs (AMD EPYC), summing to 57 s.", "Together these used 22 vCPU-minutes."]}}